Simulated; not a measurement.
{"formula": "Ba2CoWO6", "space_group": "Fm-3m", "property": "the electronic and static permittivities, Born charges and optical vibrations at Γ", "method": {"name": "the dielectric response, starting from the crystal as relaxed in revPBE+D3", "program": "our DFT code", "in_general": "Perturbation theory gives the electronic permittivity and, except in most magnets, the Born charges. Where it can't take the ground state's functional, another stands in. Harmonic vibrations give the ions' part. Against measurements, r²SCAN's electronic permittivity was typically 5% off (HSE06's 2%), at worst 31% high or 66% low, and the top frequency 3%. Across 120 crystals, r²SCAN's static permittivity was typically 4% off below 20, and 21% above. Our DFT code gives the electrons' response and force constants. A repeat uses VASP. Our own scripts take slopes where runs give only forces or Berry phases, impose symmetry and sum rules, find the modes, and apply Gonze and Lee's formulas."}, "structure": {"cell": {"a": 8.11}, "sites": [["Ba", "8c", 0.25, 0.25, 0.25], ["Co", "4a", 0, 0, 0], ["W", "4b", 0.5, 0.5, 0.5], ["O", "24e", 0.2606, 0, 0]], "relaxed_in": "revPBE+D3", "starting_structure": "a measured one from the Crystallography Open Database"}, "values": {"electronic_permittivity": null, "static_permittivity": null, "refractive_index": null, "birefringence": null, "lowest_optical_vibration_at_Γ_in_cm⁻¹": null, "highest_vibration_at_Γ_without_the_longitudinal_shift_in_cm⁻¹": null, "highest_vibration_at_Γ_with_the_longitudinal_shift_in_cm⁻¹": null}, "notes_on_the_results": {"notes": ["Permittivity: no result. This run in revPBE+D3, on its own k-mesh, didn't regain the gap that the ground state's run has."]}, "run_times": {"this_calculation": ["Our DFT code, revPBE+D3 DFPT Γ-point phonons, permittivity and Born charges with their ground state, stopped by an error (20 atoms, 196 k-points, spin-polarised): 2.5 min on 16 vCPUs (Intel Xeon)."]}}